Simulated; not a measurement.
{"formula": "Hf4AlSnN2", "space_group": "P-6m2", "property": "relaxed structure and formation energy", "method": {"name": "r²SCAN", "program": "dft", "known_error": "On compounds other than oxides and halides in our tests, it missed measured formation enthalpies by 0.06 eV per atom and volumes by 1.6% on average. Its competing phases and elements may have used any of our builds. Put on one zero, their energies agreed within 0.13 meV per atom in nine of ten, but about one magnetic run in fifty ended in another state."}, "notes": ["A learned potential took the relaxation's first steps, and DFT finished it. No distortion of lower symmetry was looked for, except any that an order of spins or orbitals brings, so the crystal may be unstable against one.", "The values with spin–orbit coupling rest on a further run, with no atom moved. All the others leave it out.", "The hull is built from a list of measured and predicted phases of these elements, in the same method. Most of those were relaxed by a learned potential and then loosely by DFT, which in a few left the potential's cell as it was.", "In our tests the cohesive energies of 22 transition metals missed by 0.4 eV per atom on average, and a compound carries its elements' errors in proportion.", "The states at the Fermi level are averaged over about 0.1 eV.", "A label such as Hf1 counts that element's sites, in the structure's order.", "The formation energy is relative to hcp Hf, fcc Al, grey Sn and N₂ molecules.", "Our list of phases has no other structure of this formula, so none was compared."], "values": {"formation_energy_eV_per_atom": -1.126, "energy_above_hull_meV_per_atom": 69, "cohesive_energy_eV_per_atom": 6.36, "band_gap_eV": 0.0, "states_at_fermi_level_per_eV_per_atom": 0.33, "unenhanced_sommerfeld_coefficient_mJ_per_K2_per_mol_of_atoms": 0.77, "density_g_per_cm3": 11.46, "volume_Å3_per_atom": 16.08, "magnetic_order": "none", "formation_energy_with_spin_orbit_eV_per_atom": -1.127, "band_gap_with_spin_orbit_eV": 0.0, "states_at_fermi_level_with_spin_orbit_per_eV_per_atom": 0.33, "dimensions_of_bonding": 3, "is_polar": false, "nearest_neighbours_Å": {"Hf–N": 2.24, "Hf–Al": 2.93, "Hf–Sn": 3.02}, "neighbours": {"Hf1": "3 N at 2.26 Å, 3 Sn at 3.02 Å and 9 Hf (3 at 3.15 and 6 at 3.21 Å)", "Hf2": "3 N at 2.24 Å, 3 Al at 2.93 Å and 9 Hf (3 at 3.15 and 6 at 3.21 Å)", "Al": "6 Hf at 2.93 Å and 6 Al at 3.21 Å [anticuboctahedron]", "Sn": "6 Hf at 3.02 Å and 6 Sn at 3.21 Å [anticuboctahedron]", "N": "6 Hf (3 at 2.24 and 3 at 2.26 Å) [NHf₆ octahedron]"}, "lowest_mixture_of_other_formulas": [{"formula": "HfN", "space_group": "P6_3/mmc", "share_of_atoms": 0.5, "formation_energy_eV_per_atom": -1.918, "structure_is_from": "OQMD"}, {"formula": "Hf5AlSn3", "space_group": "P6_3/mcm", "share_of_atoms": 0.375, "formation_energy_eV_per_atom": -0.46, "structure_is_by_analogy": true}, {"formula": "HfAl2", "space_group": "P6_3/mmc", "share_of_atoms": 0.125, "formation_energy_eV_per_atom": -0.512, "structure_is_from": "the Materials Project"}], "energy_above_that_mixture_meV_per_atom": 69}, "structure": {"cell": {"a": 3.212, "c": 14.4}, "sites": [["Hf", "2g", 0, 0, 0.3346], ["Hf", "2h", "1/3", "2/3", 0.1579], ["Al", "1a", 0, 0, 0], ["Sn", "1d", "1/3", "2/3", 0.5], ["N", "2i", "2/3", "1/3", 0.2453]], "relaxed_in": "r²SCAN", "before_relaxation": {"source": "a calculated one from the Open Quantum Materials Database", "space_group": "P-6m2", "cell": {"a": 3.215, "c": 14.455}, "sites": [["Hf", "2g", 0, 0, 0.3335], ["Hf", "2h", "1/3", "2/3", 0.1576], ["Al", "1a", 0, 0, 0], ["Sn", "1d", "1/3", "2/3", 0.5], ["N", "2i", "2/3", "1/3", 0.2445]]}}, "notes_on_the_results": {"notes": ["Through its 3 N, each Hf shares edges with 3 Hf, and corners with 9 Hf (Hf–N–Hf 91 to 179°). That count leaves out Al and Sn.", "The HfN in the mixture lies 39 meV per atom below a measured form, which is in space group Fm-3m (COD 1539063).", "No lower state came from starting with parallel spins."]}, "run_times": {"relaxation_and_ground_state": ["The learned potential PET-MAD, first guess at the structure, which DFT may not use (8 atoms): 10 s on 4 vCPUs (AMD EPYC).", "r²SCAN single point, 5 runs (8 atoms): from 11 s (363 k-points, light settings) to 22 s (900 k-points) on 4 vCPUs (AMD EPYC), summing to 77 s.", "r²SCAN relaxation (8 atoms, 432 k-points, 6 steps): 30 s on 4 vCPUs (AMD EPYC).", "r²SCAN relaxation (8 atoms, 900 k-points, 4 steps): 11 s on 16 vCPUs (AMD EPYC).", "r²SCAN single point with band energies (8 atoms, 432 k-points, bands at 150 k-points): 32 s on 4 vCPUs (AMD EPYC).", "r²SCAN single point with density of states (8 atoms, 162 k-points, 1,296-point k-mesh for the density of states): 20 s on 4 vCPUs (AMD EPYC).", "r²SCAN+SOC single point with density of states (8 atoms, 162 k-points, 1,296-point k-mesh for the density of states): 21 s on 16 vCPUs (AMD EPYC).", "Together these used 20 vCPU-minutes."]}}